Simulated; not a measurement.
{"formula": "La2Pt3Ge", "space_group": "Fmmm", "property": "plasma frequency and Fermi velocity", "method": {"name": "r²SCAN", "program": "The DFT code and BoltzTraP2 26.3.1", "known_error": "In our tests on 28 metals, its plasma frequencies missed the measured ones by 13% in the median and were mostly too high, most of all in the magnets Fe and FeSn, at 1.7 and 2.6 times the measured."}, "notes": ["BoltzTraP2 interpolated the bands from 2357 irreducible k-points. The sums over the Fermi surface are at 300 K, without spin–orbit coupling. The plasma frequency is Drude's, unscreened. All electrons are taken to have one mean free path λ, which isn't calculated. Correlations that make electrons heavier are left out."], "values": {"plasma_frequency_eV": 2.08, "rms_fermi_velocity_1e5_m_per_s": 3.34, "resistivity_times_mean_free_path_1e-16_ohm_m2": 41.0, "lowest_plasma_frequency_eV": 1.8, "highest_plasma_frequency_eV": 2.38, "resistivity_times_mean_free_path_along_best_axis_1e-16_ohm_m2": 33.5, "resistivity_times_mean_free_path_along_worst_axis_1e-16_ohm_m2": 48.6}, "structure": {"cell": {"a": 8.141, "b": 8.791, "c": 15.346}, "sites": [["La", "8f", 0.25, 0.25, 0.25], ["La", "8g", 0.2428, 0, 0], ["Pt", "8i", 0, 0, 0.1734], ["Pt", "16m", 0, 0.242, 0.4141], ["Ge", "8i", 0, 0, 0.3346]], "relaxed_in": "r²SCAN", "starting_structure": "a calculated one from the Alexandria database"}, "ground_state": {"method": "r²SCAN", "program": "dft", "energy_above_hull_meV_per_atom": 33, "magnetic_order": "none"}, "notes_on_the_results": {"notes": ["The plasma frequency is 2.38 eV along c, 2.02 along b and 1.80 along a, with a root mean square of 2.08. On their own k-mesh, these sums have 0.34 states per eV and atom at the Fermi level.", "The resistivity times λ is 33.5 × 10⁻¹⁶ Ω m² along c, 44.0 along b and 48.6 along a, with a harmonic mean of 41.0."]}, "run_times": {"this_property": ["r²SCAN single point with band energies, 11 runs (12 atoms, 189 k-points): from 13 s (bands at 56 k-points) to 55 s (bands at 785 k-points) on 16 vCPUs, summing to 6.2 min.", "BoltzTraP2, band interpolation and Boltzmann transport, 5 runs (12 atoms): from 3 s (6 bands, 56 irreducible k-points) to 30 s (7 bands, 2,357 irreducible k-points) on 4 vCPUs (AMD EPYC), summing to 45 s.", "Together these used 1.7 vCPU-hours."]}}